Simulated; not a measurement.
{"series": "A free film of monoclinic (P2₁/c) HfO2 with (010) faces, 6 layers of cations thick, at its crystal's own lattice, with n × (O added as a peroxide) on each face of the cell", "what_changes": "the number n", "about": "These values are gathered from the members' own records, and the series may have further members that aren't given here. A pair of members is compared in the methods that have both. The methods disagree on it if two put it in opposite orders, each by more than any stated margin, and it's otherwise too close to tell if one is within that margin. Signs are counted likewise. A percentage is null where the mean size is within the margin. Agreement between methods doesn't show that they're right.", "quantities": [{"quantity": "the mean surface energy of its two faces, against free O2 at 0 K, in J/m²", "methods_and_checks": ["Single points, in VASP unless another code is named, on r²SCAN+rVV10 structures that the learned potential PET-MAD searched, at 0 K with static nuclei. One-shot HSE06 is HSE06's energy and levels on r²SCAN+rVV10's orbitals, without self-consistency. It hasn't been checked against measurements. A search with twice the effort, from another seed, found a lower form, by over 0.02 J/m², in 3 of 34 films with an ending or moved ions that keep their phase. The largest gain was 0.09 J/m², or 8% of their mean surface energy. The records give the forms so found, but a film with no such start may have missed as much."], "members": [{"member": "n = 1", "r²SCAN+rVV10": 1.695, "r²SCAN": 1.538, "PBEsol": 1.363, "LDA": 1.432, "one-shot HSE06": 1.515, "HSE06": 1.513}, {"member": "n = 2", "note": "A triplet of the film was tried, and didn't converge.", "r²SCAN+rVV10": 1.728, "r²SCAN": 1.653, "PBEsol": 1.388, "LDA": 1.24, "one-shot HSE06": 1.744, "HSE06": 1.742}], "agreement": {"margin": 0.02, "all methods": {"on_each_member's_sign": {"agree": 2, "disagree": 0}, "on_each_pair's_order": {"agree": 0, "disagree": 1}}, "r²SCAN against r²SCAN+rVV10": {"on_each_member's_sign": {"agree": 2, "disagree": 0}, "on_each_pair's_order": {"agree": 1, "disagree": 0}, "mean_difference": -0.116, "mean_absolute_difference_as_percent_of_the_mean_size": 6.8, "mean_absolute_difference_in_changes_between_members_as_percent_of_their_mean_size": 248.5}, "PBEsol against r²SCAN+rVV10": {"on_each_member's_sign": {"agree": 2, "disagree": 0}, "on_each_pair's_order": {"agree": 1, "disagree": 0}, "mean_difference": -0.336, "mean_absolute_difference_as_percent_of_the_mean_size": 19.6, "mean_absolute_difference_in_changes_between_members_as_percent_of_their_mean_size": 24.2}, "LDA against r²SCAN+rVV10": {"on_each_member's_sign": {"agree": 2, "disagree": 0}, "on_each_pair's_order": {"agree": 0, "disagree": 1}, "mean_difference": -0.376, "mean_absolute_difference_as_percent_of_the_mean_size": 21.9, "mean_absolute_difference_in_changes_between_members_as_percent_of_their_mean_size": 681.8}, "one-shot HSE06 against r²SCAN+rVV10": {"on_each_member's_sign": {"agree": 2, "disagree": 0}, "on_each_pair's_order": {"agree": 1, "disagree": 0}, "mean_difference": -0.082, "mean_absolute_difference_as_percent_of_the_mean_size": 5.7, "mean_absolute_difference_in_changes_between_members_as_percent_of_their_mean_size": 593.9}, "HSE06 against r²SCAN+rVV10": {"on_each_member's_sign": {"agree": 2, "disagree": 0}, "on_each_pair's_order": {"agree": 1, "disagree": 0}, "mean_difference": -0.084, "mean_absolute_difference_as_percent_of_the_mean_size": 5.7, "mean_absolute_difference_in_changes_between_members_as_percent_of_their_mean_size": 593.9}}}, {"quantity": "the film's energy over the compound's usual crystal, against free O2 at 0 K, in meV per cation", "methods_and_checks": ["Single points, in VASP unless another code is named, on r²SCAN+rVV10 structures that the learned potential PET-MAD searched, at 0 K with static nuclei. One-shot HSE06 is HSE06's energy and levels on r²SCAN+rVV10's orbitals, without self-consistency. It hasn't been checked against measurements. A search with twice the effort, from another seed, found a lower form, by over 0.02 J/m², in 3 of 34 films with an ending or moved ions that keep their phase. The largest gain was 0.09 J/m², or 8% of their mean surface energy. The records give the forms so found, but a film with no such start may have missed as much."], "members": [{"member": "n = 1", "r²SCAN+rVV10": 464.5, "r²SCAN": 421.6, "PBEsol": 373.7, "LDA": 392.6, "one-shot HSE06": 415.2, "HSE06": 414.6}, {"member": "n = 2", "note": "A triplet of the film was tried, and didn't converge.", "r²SCAN+rVV10": 473.6, "r²SCAN": 453.1, "PBEsol": 380.5, "LDA": 339.8, "one-shot HSE06": 478.0, "HSE06": 477.4}], "agreement": {"margin": 3.0, "all methods": {"on_each_member's_sign": {"agree": 2, "disagree": 0}, "on_each_pair's_order": {"agree": 0, "disagree": 1}}, "r²SCAN against r²SCAN+rVV10": {"on_each_member's_sign": {"agree": 2, "disagree": 0}, "on_each_pair's_order": {"agree": 1, "disagree": 0}, "mean_difference": -31.7, "mean_absolute_difference_as_percent_of_the_mean_size": 6.8, "mean_absolute_difference_in_changes_between_members_as_percent_of_their_mean_size": 246.2}, "PBEsol against r²SCAN+rVV10": {"on_each_member's_sign": {"agree": 2, "disagree": 0}, "on_each_pair's_order": {"agree": 1, "disagree": 0}, "mean_difference": -92.0, "mean_absolute_difference_as_percent_of_the_mean_size": 19.6, "mean_absolute_difference_in_changes_between_members_as_percent_of_their_mean_size": 25.3}, "LDA against r²SCAN+rVV10": {"on_each_member's_sign": {"agree": 2, "disagree": 0}, "on_each_pair's_order": {"agree": 0, "disagree": 1}, "mean_difference": -103.0, "mean_absolute_difference_as_percent_of_the_mean_size": 21.9, "mean_absolute_difference_in_changes_between_members_as_percent_of_their_mean_size": 680.2}, "one-shot HSE06 against r²SCAN+rVV10": {"on_each_member's_sign": {"agree": 2, "disagree": 0}, "on_each_pair's_order": {"agree": 1, "disagree": 0}, "mean_difference": -22.5, "mean_absolute_difference_as_percent_of_the_mean_size": 5.7, "mean_absolute_difference_in_changes_between_members_as_percent_of_their_mean_size": 590.1}, "HSE06 against r²SCAN+rVV10": {"on_each_member's_sign": {"agree": 2, "disagree": 0}, "on_each_pair's_order": {"agree": 1, "disagree": 0}, "mean_difference": -23.1, "mean_absolute_difference_as_percent_of_the_mean_size": 5.7, "mean_absolute_difference_in_changes_between_members_as_percent_of_their_mean_size": 590.1}}}, {"quantity": "the film's gap, in eV", "methods_and_checks": ["Single points, in VASP unless another code is named, on r²SCAN+rVV10 structures that the learned potential PET-MAD searched, at 0 K with static nuclei. One-shot HSE06 is HSE06's energy and levels on r²SCAN+rVV10's orbitals, without self-consistency. The crystals' ionisation energies in HSE06, one-shot or self-consistent, against 9 from photoemission on oxides and GaN: 7% off on average (our mark is 10%), and 3 are too large in size; the changes between them are 71% off (mark 50%), and 24 of 27 go the right way. This missed our marks. A search with twice the effort, from another seed, found a lower form, by over 0.02 J/m², in 3 of 34 films with an ending or moved ions that keep their phase. The largest gain was 0.09 J/m², or 8% of their mean surface energy. The records give the forms so found, but a film with no such start may have missed as much. One-shot gaps are wider than self-consistent ones by 10% in TiO2, 32% in CeO2, and within 5% of them in our other compounds that had both."], "members": [{"member": "n = 1", "r²SCAN+rVV10": 4.31, "one-shot HSE06": 5.7, "HSE06": 5.59}, {"member": "n = 2", "note": "A triplet of the film was tried, and didn't converge.", "r²SCAN+rVV10": 3.83, "one-shot HSE06": 5.47, "HSE06": 5.25}], "agreement": {"margin": 0.05, "all methods": {"on_each_member's_sign": {"agree": 2, "disagree": 0}, "on_each_pair's_order": {"agree": 1, "disagree": 0}}, "one-shot HSE06 against r²SCAN+rVV10": {"on_each_member's_sign": {"agree": 2, "disagree": 0}, "on_each_pair's_order": {"agree": 1, "disagree": 0}, "mean_difference": 1.52, "mean_absolute_difference_as_percent_of_the_mean_size": 37.2, "mean_absolute_difference_in_changes_between_members_as_percent_of_their_mean_size": 52.1}, "HSE06 against r²SCAN+rVV10": {"on_each_member's_sign": {"agree": 2, "disagree": 0}, "on_each_pair's_order": {"agree": 1, "disagree": 0}, "mean_difference": 1.35, "mean_absolute_difference_as_percent_of_the_mean_size": 33.2, "mean_absolute_difference_in_changes_between_members_as_percent_of_their_mean_size": 29.2}}}, {"quantity": "the crystal's ionisation energy through the film's faces, as their mean, in eV", "methods_and_checks": ["Single points, in VASP unless another code is named, on r²SCAN+rVV10 structures that the learned potential PET-MAD searched, at 0 K with static nuclei. One-shot HSE06 is HSE06's energy and levels on r²SCAN+rVV10's orbitals, without self-consistency. The crystals' ionisation energies in HSE06, one-shot or self-consistent, against 9 from photoemission on oxides and GaN: 7% off on average (our mark is 10%), and 3 are too large in size; the changes between them are 71% off (mark 50%), and 24 of 27 go the right way. This missed our marks. A search with twice the effort, from another seed, found a lower form, by over 0.02 J/m², in 3 of 34 films with an ending or moved ions that keep their phase. The largest gain was 0.09 J/m², or 8% of their mean surface energy. The records give the forms so found, but a film with no such start may have missed as much. One-shot gaps are wider than self-consistent ones by 10% in TiO2, 32% in CeO2, and within 5% of them in our other compounds that had both."], "members": [{"member": "n = 1", "r²SCAN+rVV10": 8.16, "one-shot HSE06": 8.9, "HSE06": 8.94}, {"member": "n = 2", "note": "A triplet of the film was tried, and didn't converge.", "r²SCAN+rVV10": 8.16, "one-shot HSE06": 8.9, "HSE06": 8.95}], "agreement": {"margin": 0.05, "all methods": {"on_each_member's_sign": {"agree": 2, "disagree": 0}, "on_each_pair's_order": {"agree": 0, "disagree": 0, "too_close_to_tell": 1}}, "one-shot HSE06 against r²SCAN+rVV10": {"on_each_member's_sign": {"agree": 2, "disagree": 0}, "on_each_pair's_order": {"agree": 0, "disagree": 0, "too_close_to_tell": 1}, "mean_difference": 0.74, "mean_absolute_difference_as_percent_of_the_mean_size": 9.1, "mean_absolute_difference_in_changes_between_members_as_percent_of_their_mean_size": null}, "HSE06 against r²SCAN+rVV10": {"on_each_member's_sign": {"agree": 2, "disagree": 0}, "on_each_pair's_order": {"agree": 0, "disagree": 0, "too_close_to_tell": 1}, "mean_difference": 0.785, "mean_absolute_difference_as_percent_of_the_mean_size": 9.6, "mean_absolute_difference_in_changes_between_members_as_percent_of_their_mean_size": null}}}, {"quantity": "the energy of the change from the bare film, against free O2 at 0 K, in eV for each (O added as a peroxide)", "methods_and_checks": ["Single points, in VASP unless another code is named, on r²SCAN+rVV10 structures that the learned potential PET-MAD searched, at 0 K with static nuclei. One-shot HSE06 is HSE06's energy and levels on r²SCAN+rVV10's orbitals, without self-consistency. It hasn't been checked against measurements. A search with twice the effort, from another seed, found a lower form, by over 0.02 J/m², in 3 of 34 films with an ending or moved ions that keep their phase. The largest gain was 0.09 J/m², or 8% of their mean surface energy. The records give the forms so found, but a film with no such start may have missed as much."], "members": [{"member": "n = 1", "r²SCAN+rVV10": -0.166, "r²SCAN": -0.041, "PBEsol": -0.189, "LDA": -0.494, "one-shot HSE06": 0.135, "HSE06": 0.134}, {"member": "n = 2", "note": "A triplet of the film was tried, and didn't converge.", "r²SCAN+rVV10": -0.056, "r²SCAN": 0.074, "PBEsol": -0.074, "LDA": -0.406, "one-shot HSE06": 0.256, "HSE06": 0.256}], "agreement": {"margin": 0.03, "all methods": {"on_each_member's_sign": {"agree": 0, "disagree": 2}, "on_each_pair's_order": {"agree": 1, "disagree": 0}}, "r²SCAN against r²SCAN+rVV10": {"on_each_member's_sign": {"agree": 1, "disagree": 1}, "on_each_pair's_order": {"agree": 1, "disagree": 0}, "mean_difference": 0.128, "mean_absolute_difference_as_percent_of_the_mean_size": 114.9, "mean_absolute_difference_in_changes_between_members_as_percent_of_their_mean_size": 4.5}, "PBEsol against r²SCAN+rVV10": {"on_each_member's_sign": {"agree": 2, "disagree": 0}, "on_each_pair's_order": {"agree": 1, "disagree": 0}, "mean_difference": -0.0205, "mean_absolute_difference_as_percent_of_the_mean_size": 18.5, "mean_absolute_difference_in_changes_between_members_as_percent_of_their_mean_size": 4.5}, "LDA against r²SCAN+rVV10": {"on_each_member's_sign": {"agree": 2, "disagree": 0}, "on_each_pair's_order": {"agree": 1, "disagree": 0}, "mean_difference": -0.339, "mean_absolute_difference_as_percent_of_the_mean_size": 305.4, "mean_absolute_difference_in_changes_between_members_as_percent_of_their_mean_size": 20.0}, "one-shot HSE06 against r²SCAN+rVV10": {"on_each_member's_sign": {"agree": 0, "disagree": 2}, "on_each_pair's_order": {"agree": 1, "disagree": 0}, "mean_difference": 0.306, "mean_absolute_difference_as_percent_of_the_mean_size": 276.1, "mean_absolute_difference_in_changes_between_members_as_percent_of_their_mean_size": 10.0}, "HSE06 against r²SCAN+rVV10": {"on_each_member's_sign": {"agree": 0, "disagree": 2}, "on_each_pair's_order": {"agree": 1, "disagree": 0}, "mean_difference": 0.306, "mean_absolute_difference_as_percent_of_the_mean_size": 275.7, "mean_absolute_difference_in_changes_between_members_as_percent_of_their_mean_size": 10.9}}}, {"quantity": "the mean surface stress, in N/m", "methods_and_checks": ["Single points, in VASP unless another code is named, on r²SCAN+rVV10 structures that the learned potential PET-MAD searched, at 0 K with static nuclei. One-shot HSE06 is HSE06's energy and levels on r²SCAN+rVV10's orbitals, without self-consistency. It hasn't been checked against measurements. A search with twice the effort, from another seed, found a lower form, by over 0.02 J/m², in 3 of 34 films with an ending or moved ions that keep their phase. The largest gain was 0.09 J/m², or 8% of their mean surface energy. The records give the forms so found, but a film with no such start may have missed as much."], "members": [{"member": "n = 1", "r²SCAN+rVV10": 3.02}, {"member": "n = 2", "note": "A triplet of the film was tried, and didn't converge.", "r²SCAN+rVV10": 2.11}]}]}